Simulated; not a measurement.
{"series": "cyclo[CH(SiCl3)CHCHCHCH]*, on the clean faces of conductors", "what_changes": "the face", "about": "These values are gathered from the members' own records, and the series may have further members that aren't given here. A pair of members is compared in the methods that have both. The methods disagree on it if two put it in opposite orders, each by more than any stated margin, and it's otherwise too close to tell if one is within that margin. Signs are counted likewise. A percentage is null where the mean size is within the margin. Agreement between methods doesn't show that they're right.", "quantities": [{"quantity": "the energy of cyclo[CH(SiCl3)CHCHCHCH](g) → cyclo[CH(SiCl3)CHCHCHCH]*, in eV", "methods_and_checks": ["Plane-wave PAW DFT. rev-vdW-DF2 made the structures and vibrations, from starts that learned potentials proposed, and r²SCAN+rVV10, optB88-vdW and RPBE are single points on those structures. optB88-vdW is close kin to rev-vdW-DF2, so their agreement shows little, and RPBE has no dispersion, so it binds large fragments too weakly. A star marks what is adsorbed. Each fragment is alone in its cell on a clean face, where a film that grows is crowded and rough. Energies are electronic, with no zero-point energy unless they say so. Against 9 binding energies of H, O and small molecules on Ru, Rh and Ir, derived from measurements, the mean absolute error was 0.33 eV (29% of the mean size) in rev-vdW-DF2, 0.49 (43%) in r²SCAN+rVV10, 0.33 (29%) in optB88-vdW and 0.29 (25%) in RPBE. In rev-vdW-DF2, all of them were too strong. RPBE's error is mostly that of NH₃ and two alkanes, which it binds too weakly or not at all. In rev-vdW-DF2, 7 differences between them of over 0.2 eV (0.61 on average) were 25% off, and 100% had the right sign. So rev-vdW-DF2 missed our pass mark (0.2 eV and 25%, with differences under 50% off and 85% right in sign). Trends between faces are barely tested. No measured case had a halogen, a precursor or a large ligand, or was on Mo or a compound."], "members": [{"member": "C49-TiSi₂(021)", "rev-vdW-DF2": -1.21, "r²SCAN+rVV10": -1.37, "optB88-vdW": -1.26, "RPBE": 0.23}, {"member": "C54-TiSi₂(111)", "rev-vdW-DF2": -0.78, "r²SCAN+rVV10": -0.79, "optB88-vdW": -0.9, "RPBE": 0.42}, {"member": "C54-TiSi₂(131)", "note": "In DFT 1 of its 5 starts didn't stay whole, and the lowest of those became cyclo[C(SiCl3)CHCHCHCH]* + H*, so this minimum may be a high and short-lived one, whose energy is no guide to how strongly the face binds it.", "rev-vdW-DF2": -1.9, "r²SCAN+rVV10": -1.91, "optB88-vdW": -1.9, "RPBE": -0.2}, {"member": "CoSi(100)", "rev-vdW-DF2": -1.58, "r²SCAN+rVV10": -1.77, "optB88-vdW": -1.59, "RPBE": -0.02}, {"member": "CoSi₂(110)", "rev-vdW-DF2": -1.56, "r²SCAN+rVV10": -1.81, "optB88-vdW": -1.56, "RPBE": 0.01}, {"member": "CoSi₂(111)", "rev-vdW-DF2": -0.77, "r²SCAN+rVV10": -0.87, "optB88-vdW": -0.86, "RPBE": 0.38}, {"member": "CsCl-type RuSi(110)", "rev-vdW-DF2": -1.44, "r²SCAN+rVV10": -1.54, "optB88-vdW": -1.36, "RPBE": 0.04}, {"member": "HfSi(210)", "rev-vdW-DF2": -1.16, "r²SCAN+rVV10": -1.2, "optB88-vdW": -1.26, "RPBE": 0.25}, {"member": "IrSi(011)", "rev-vdW-DF2": -1.84, "r²SCAN+rVV10": -2.22, "optB88-vdW": -1.73, "RPBE": -0.51}, {"member": "MnP-type RhSi(011)", "rev-vdW-DF2": -1.74, "r²SCAN+rVV10": -1.96, "optB88-vdW": -1.76, "RPBE": -0.47}, {"member": "Mo₃Si(110)", "rev-vdW-DF2": -0.83, "r²SCAN+rVV10": -0.82, "optB88-vdW": -0.89, "RPBE": 0.46}, {"member": "Mo₅Si₃(110)", "rev-vdW-DF2": -1.7, "r²SCAN+rVV10": -1.83, "optB88-vdW": -1.68, "RPBE": -0.29}, {"member": "NbSi₂(10-12)", "rev-vdW-DF2": -1.38, "r²SCAN+rVV10": -1.56, "optB88-vdW": -1.38, "RPBE": -0.03}, {"member": "NiSi(010)", "rev-vdW-DF2": -2.29, "r²SCAN+rVV10": -2.69, "optB88-vdW": -2.28, "RPBE": -0.78}, {"member": "NiSi(111)", "rev-vdW-DF2": -1.94, "r²SCAN+rVV10": -2.27, "optB88-vdW": -1.9, "RPBE": -0.55}, {"member": "NiSi₂(111)", "rev-vdW-DF2": -1.49, "r²SCAN+rVV10": -1.65, "optB88-vdW": -1.57, "RPBE": -0.18}, {"member": "PtSi(011)", "rev-vdW-DF2": -2.15, "r²SCAN+rVV10": -2.52, "optB88-vdW": -2.2, "RPBE": -0.94}, {"member": "ScSi(010)", "note": "In DFT 2 of its 5 starts didn't stay whole, and the lowest of those became cyclo[CH(SiCl2)CHCHCHCH]* + Cl*, so this minimum may be a high and short-lived one, whose energy is no guide to how strongly the face binds it.", "rev-vdW-DF2": -1.88, "r²SCAN+rVV10": -1.86, "optB88-vdW": -1.99, "RPBE": -0.27}, {"member": "TaSi₂(10-12)", "rev-vdW-DF2": -1.3, "r²SCAN+rVV10": -1.48, "optB88-vdW": -1.28, "RPBE": 0.07}, {"member": "TiSi(210)", "rev-vdW-DF2": -1.02, "r²SCAN+rVV10": -1.03, "optB88-vdW": -1.13, "RPBE": 0.33}, {"member": "Ti₅Si₃(0001)", "note": "It has no spin in r²SCAN+rVV10, which would make the slab a stronger magnet. Its energy includes rev-vdW-DF2's change with spin less the clean slab's, of -0.01 eV. It had the program's warning on its electronic state: unconfirmed state.", "rev-vdW-DF2": -2.3, "r²SCAN+rVV10": -2.38, "optB88-vdW": -2.18, "RPBE": -0.54}, {"member": "ZrSi₂(021)", "rev-vdW-DF2": -1.49, "r²SCAN+rVV10": -1.68, "optB88-vdW": -1.53, "RPBE": 0.01}, {"member": "hexagonal MoSi₂(10-11)", "rev-vdW-DF2": -1.38, "r²SCAN+rVV10": -1.56, "optB88-vdW": -1.45, "RPBE": -0.22}, {"member": "tetragonal MoSi₂(110)", "note": "In DFT 3 of its 5 starts didn't stay whole, and the lowest of those became cyclo[CH(SiCl2)CHCHCHCH]* + Cl*, so this minimum may be a high and short-lived one, whose energy is no guide to how strongly the face binds it.", "rev-vdW-DF2": -1.82, "r²SCAN+rVV10": -1.93, "optB88-vdW": -1.77, "RPBE": -0.31}, {"member": "tetragonal MoSi₂(112)", "rev-vdW-DF2": -1.91, "r²SCAN+rVV10": -2.01, "optB88-vdW": -1.98, "RPBE": -0.59}, {"member": "δ-Ni₂Si(100)", "rev-vdW-DF2": -2.21, "r²SCAN+rVV10": -2.46, "optB88-vdW": -2.18, "RPBE": -0.82}], "agreement": {"margin": 0.05, "all methods but RPBE": {"on_each_member's_sign": {"agree": 26, "disagree": 0}, "on_each_pair's_order": {"agree": 282, "disagree": 11, "too_close_to_tell": 32}}, "all methods": {"on_each_member's_sign": {"agree": 14, "disagree": 7, "too_close_to_tell": 5}, "on_each_pair's_order": {"agree": 261, "disagree": 23, "too_close_to_tell": 41}}, "r²SCAN+rVV10 against rev-vdW-DF2": {"on_each_member's_sign": {"agree": 26, "disagree": 0}, "on_each_pair's_order": {"agree": 290, "disagree": 7, "too_close_to_tell": 28}, "mean_difference": -0.158, "mean_absolute_difference_as_percent_of_the_mean_size": 10.1, "mean_absolute_difference_in_changes_between_members_as_percent_of_their_mean_size": 26.6}, "optB88-vdW against rev-vdW-DF2": {"on_each_member's_sign": {"agree": 26, "disagree": 0}, "on_each_pair's_order": {"agree": 293, "disagree": 2, "too_close_to_tell": 30}, "mean_difference": -0.0192, "mean_absolute_difference_as_percent_of_the_mean_size": 3.6, "mean_absolute_difference_in_changes_between_members_as_percent_of_their_mean_size": 14.9}, "RPBE against rev-vdW-DF2": {"on_each_member's_sign": {"agree": 14, "disagree": 7, "too_close_to_tell": 5}, "on_each_pair's_order": {"agree": 269, "disagree": 18, "too_close_to_tell": 38}, "mean_difference": 1.41, "mean_absolute_difference_as_percent_of_the_mean_size": 89.0, "mean_absolute_difference_in_changes_between_members_as_percent_of_their_mean_size": 34.5}}}]}